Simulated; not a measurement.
{"material": "amorphous Ta₈₈La₁₂ oxide", "nominal_atomic_percent": {"La": 3.55, "O": 70.41, "Ta": 26.04}, "how_its_cells_were_made": "The learned potential PET-MAD-S 1.6 cooled 6 melts of about 101 atoms (starting temperature 4000 to 4500 K) at 89 to 98 K/ps, with its pressure corrected to DFT's, to 45% of their starting temperature, and then to 300 K in a few ps. VASP, in r²SCAN+rVV10 without spin, then relaxed each glass's atoms and volume at 0 K. Springs kept the hot anions from pairing. So fast a quench leaves more disorder than a real glass has, and the composition may really crystallise or unmix.", "cell": "Number 5 of 6. One cell's values scatter about the glass's.", "atoms_in_the_cell": {"La": 4, "O": 71, "Ta": 26}, "structure": {"method": "A learned potential's quench, last relaxed in r²SCAN+rVV10 by our DFT code.", "cubic_cell_side_angstrom": 11.329, "positions_angstrom": {"La": [[3.58, 2.55, 7.45], [5.84, 1.82, 4.72], [10.66, 3.38, 7.72], [8.92, 6.53, 9.54]], "O": [[3.32, 9.49, 9.88], [5.31, 3.21, 0.42], [0.96, 3.04, 3.79], [4.45, 5.93, 11.08], [5.88, 6.27, 7.18], [2.03, 10.62, 5.1], [6.88, 10.94, 2.63], [8.68, 11.02, 9.04], [6.07, 5.64, 4.18], [3.35, 5.75, 3.2], [9.4, 9.71, 2.46], [0.06, 0.16, 10.06], [6.41, 0.61, 10.26], [5.85, 8.54, 2.68], [9.81, 2.75, 5.52], [9.4, 10.17, 5.82], [4.68, 1.09, 2.81], [3.36, 3.4, 2.48], [8.02, 4.44, 0.38], [1.48, 8.04, 6.79], [1.99, 7.94, 4.2], [10.26, 1.38, 2.13], [6.96, 9.04, 6.46], [1.03, 5.57, 4.08], [3.17, 5.17, 5.77], [2.4, 2.22, 0.29], [6.18, 5.83, 1.67], [10.4, 7.5, 5.32], [1.82, 5.3, 9.98], [5.6, 10.2, 8.53], [9.51, 3.73, 2.79], [3.81, 9.52, 6.75], [8.97, 11.22, 0.39], [3.53, 0.78, 9.49], [4.91, 0.91, 6.69], [4.43, 0.34, 0.63], [5.46, 9.59, 0.33], [7.22, 0.26, 6.07], [1.37, 2.5, 9.03], [8.38, 4.77, 7.71], [9.13, 7.86, 7.73], [8.5, 1.89, 7.52], [8.98, 2.31, 10.36], [4.34, 4.46, 8.62], [6.69, 5.59, 9.72], [8.58, 1.13, 4.06], [10.98, 0.65, 4.72], [10.57, 4.91, 9.48], [2.04, 10.96, 0.29], [1.02, 8.63, 9.48], [3.45, 7.33, 8.45], [9.14, 8.63, 10.82], [10.94, 3.41, 0.42], [10.49, 6.5, 0.2], [3.65, 2.82, 4.96], [11.32, 7.5, 2.47], [7.78, 1.82, 1.55], [3.5, 9.77, 2.82], [4.45, 7.68, 5.11], [1.69, 10.81, 7.8], [5.78, 3.81, 6.32], [0.33, 5.33, 6.74], [7.88, 7.53, 4.56], [5.03, 10.4, 4.71], [1.36, 5.38, 1.35], [8.39, 7.18, 1.9], [1.49, 2.1, 6.39], [10.63, 0.68, 7.25], [11.24, 9.39, 0.46], [2.4, 7.94, 1.07], [6.49, 2.9, 8.94]], "Ta": [[1.77, 1.12, 10.19], [2.59, 4.1, 4.09], [7.78, 1.48, 9.27], [6.11, 4.91, 0.12], [4.91, 5.98, 5.6], [0.25, 5.03, 11.12], [1.88, 6.76, 2.54], [4.92, 10.74, 10.21], [6.86, 7.09, 3.06], [2.39, 9.02, 8.1], [0.68, 6.7, 5.62], [10.54, 2.43, 3.78], [5.67, 10.4, 6.61], [3.33, 9.32, 4.7], [4.02, 2.15, 1.3], [0.9, 0.41, 6.22], [3.51, 5.84, 9.5], [1.73, 9.22, 11.19], [5.13, 10.4, 2.09], [9.83, 10.39, 10.37], [8.66, 0.14, 2.33], [9.1, 0.77, 5.98], [9.09, 3.03, 1.03], [9.96, 8.13, 1.42], [8.75, 8.44, 6.04], [6.58, 4.54, 7.9]]}}, "density": {"method": "The volume that VASP's r²SCAN+rVV10 gave after the learned potential's quench.", "known_error": "It was 4% from the measured density (root mean square) in 45 oxide glasses and dense films.", "g_per_cm3": 7.3}, "thermal_conductivity": {"method": "Calculated by the harmonic theory of Allen and Feldman, in r²SCAN+rVV10 without spin, by our plane-wave PAW DFT code. That relaxed the cell's atoms again at its volume, to 0.003 eV/Å, and found its force constants by perturbation theory, at 500 eV and Γ. They were interpolated to 4×4×4 wavevectors, with the long-ranged forces of the Born charges. A mode's diffusivity sums its couplings to the others by the heat flux, and we gave that sum's delta function a Gaussian's standard deviation of 1 meV, which is four spacings of the lower half of the modes. The modes have Bose–Einstein statistics, and the structure is frozen at every temperature. Anharmonicity, the long free paths of sound waves, any electrons' heat and a film's interfaces are left out.", "known_error": "It usually reads low, and it failed its check on films. For about 55 bulk oxide glasses at room temperature, it gave a median 0.8 of the measured value, and 0.65 to 1.1 for eight in ten. About a quarter of those were measured as diffusivities, which we multiplied by our own heat capacities. For 19 oxide and nitride films the median was 0.8 too, but that range was 0.5 to 1.6, and it predicted the changes between one laboratory's films no better than assuming none. In–Zn and In–Ga–Zn oxides read 0.45 to 0.75, and no oxide of Hf or Zr could be checked. Other temperatures are nearly unchecked, and the cold values can be much lower still, as Si₃N₄'s was at 100 K.", "at_300_k_w_per_m_k": 0.684, "along_x_y_and_z_at_300_k_w_per_m_k": [0.705, 0.639, 0.708], "by_temperature_w_per_m_k": {"100 K": 0.377, "150 K": 0.494, "200 K": 0.577, "250 K": 0.638, "300 K": 0.684, "400 K": 0.744, "500 K": 0.779, "600 K": 0.801}}, "dielectric_response": {"method": "Perturbation theory in r²SCAN+rVV10 by our DFT code, on a shifted 2×2×2 mesh, with the ions' part from the harmonic modes at Γ. One soft mode can dominate that part in a cell.", "known_error": "These weren't themselves checked against measurements. In 356 oxide cells both constants were a median 2% above those of a method in VASP, whose static constant erred by about 25% against measured oxides. That one was 1.6 to 1.8 times too high for five of nine films with much La or Zr, and only 0.4 to 0.6 of the four highest measured constants, those of Nb₂O₅, SrTa₂O₆, LaLuO₃ and a bismuth borate.", "electronic_dielectric_constant": 4.22, "static_dielectric_constant": 20.8, "mean_born_charges_e": {"La": 4.51, "O": -2.51, "Ta": 6.15}}, "run_times": ["r²SCAN+rVV10 relaxation, perturbation theory with a field and Allen–Feldman sums in our DFT code (101 atoms): 708 s on 16 vCPUs (AMD EPYC)."]}